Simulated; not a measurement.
{"formula": "Rb2TbScTe4", "space_group": "P2/m", "property": "point defect", "of": {"defect": "Mg on Tb's site"}, "method": {"name": "HSE06 supercell at one k-point, with the atoms held where r²SCAN+rVV10 left them after a search in PBEsol, and corrected for its size", "program": "VASP 6.6.1, with our DFT code for the band gap and the permittivities, and pydefect 0.10.1 for the correction", "known_error": "Only two deep acceptors' levels were checked, which were 0.06 and 0.13 eV deeper than measured; it binds localised holes less deeply than our study in r²SCAN, by up to 2 eV in the widest gaps."}, "notes": ["Charges from +1 to −1 were calculated, in a supercell of 48 atoms whose images lie 9.8 Å apart. There, at one mean-value k-point, away from Γ, VASP relaxed eight defect structures with PBEsol, and then, with r²SCAN+rVV10, the best at each charge that the defect held. A relaxation stops, often at its first step in the second functional, once it is predicted to gain under 4 meV more in the first or 8 meV in the second, and that gain is counted. One that runs out of steps may have up to 50 meV left. The size correction (after Kumagai and Oba) uses a static permittivity of 7.8 to 15.7 by axis.", "Only the nearest neighbours are listed, so longer bonds may be left out.", "A shallow level's depth isn't the hybrid's own, since the model takes its mass and permittivity from the study in r²SCAN.", "The remaining notes are on the crystal's structure and ground state.", "Tb is calculated as trivalent, with its 4f electrons held in the core, so their moment and levels are left out. Its PAW file is pslibrary's, regenerated with an added f projector that was set by agreement with VASP.", "The gap in r²SCAN+rVV10 is typically 20 to 30% too narrow, by our tests."], "structure": {"cell": {"a": 7.626, "b": 4.399, "c": 8.792, "beta": 106.77}, "sites": [["Rb", "1a", 0, 0, 0], ["Rb", "1e", 0.5, 0.5, 0], ["Tb", "1f", 0, 0.5, 0.5], ["Sc", "1g", 0.5, 0, 0.5], ["Te", "2m", 0.2438, 0, 0.6996], ["Te", "2n", 0.2789, 0.5, 0.3059]], "relaxed_in": "r²SCAN+rVV10", "starting_structure": "a calculated one from the Alexandria database"}, "values": {"host_band_gap_eV": 1.72, "stable_charges": [0, -1], "further_charges_may_be_stable": true, "transition_levels": [{"charges": "0/-1", "above_valence_band_eV": 0.04, "below_conduction_band_eV": 1.68, "kind": "shallow acceptor"}]}, "ground_state": {"method": "r²SCAN+rVV10", "program": "our DFT code", "energy_above_hull_meV_per_atom": 8, "magnetic_order_without_4f_moments": "none"}, "notes_on_the_results": {"notes": ["VASP then ran HSE06 on two of the defect's structures and on the perfect cell, with the atoms held. Those are the states that were stable in r²SCAN or might become so, and the hybrid hasn't tested any other charge. The valence-band top is the perfect cell's highest level, moved by r²SCAN's step from its k-point to the true top, and the gap of 1.7 eV is HSE06's by our DFT code. Spin–orbit coupling is left out, and may narrow that gap by up to a few tenths of an eV. The 4f electrons of Tb are held in the core, so any band edge, level or trapping that they would bring is left out.", "As the Fermi level rises through the gap, the defect's charge goes from 0 to −1. (0/−1) is shallow: no deeper state of its hole was found, and a hydrogen-like model with a calculated band mass of 0.47 free-electron masses binds it by roughly 0.041 eV. No positive state was found to be stable in the gap (but no starting structure put a second hole into the first one's distortion).", "Counting from the valence-band top, the study from r²SCAN+rVV10's energies, in the same gap, has (0/−1) at 0.12 eV. That study's energy at a charge of 0 isn't plain r²SCAN's, whose self-interaction tends to spread a carrier. The trapped hole's energy is taken from its orbital, as calculated in the same structure without that carrier.", "At a charge of −1, it has 6 Te at 3.01 to 3.05 Å, where Tb had 6 Te at 3.08 Å."]}, "run_times": {"this_property": ["Our DFT code, r²SCAN single point, 2 runs (8 atoms): 7 s (36 k-points) and 17 s (140 k-points) on 4 vCPUs (Intel Xeon).", "Our DFT code, r²SCAN single point with band energies (8 atoms, 36 k-points, bands at 96 k-points): 14 s on 16 vCPUs (Intel Xeon).", "Our DFT code, r²SCAN single point with band energies, 2 runs (8 atoms): 12 s (36 k-points, bands at 21 k-points) and 13 s (72 k-points, bands at 4 k-points) on 4 vCPUs (Intel Xeon).", "Our DFT code, HSE06 single point with band energies (8 atoms, 48 k-points, bands at 1 k-point): 1.9 min on 16 vCPUs (Intel Xeon).", "Our DFT code, r²SCAN DFPT Γ-point phonons, permittivity and Born charges with their ground state (8 atoms, 80 k-points, 384-point k-mesh for the field's response in a reduced basis, 672-point k-mesh for the sum of the electric susceptibility): 9.0 min on 16 vCPUs (Intel Xeon).", "pydefect, finite-size charge corrections, 11 runs: 2 to 4 s each on 4 vCPUs (AMD EPYC), summing to 28 s.", "Its runs, timed or not, include those on the perfect crystal, and the semilocal search for the defect's structures."]}}